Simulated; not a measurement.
{"formula": "CsFeOsO6", "space_group": "P312", "property": "refractive index and optical absorption", "method": {"name": "r²SCAN+U by independent particles, moved to HSE06's gap, without excitons, local fields, phonons or spin–orbit coupling", "program": "dft", "known_error": "We have no test on magnets, and in our tests on 54 other crystals with direct gaps over 1.2 eV, it missed the refractive index measured below the gap by 3% on average."}, "notes": ["The onsets share the error of HSE06's gap. In our tests on 44 magnetic insulators of 3d metals, HSE06 missed the measured gap, mostly an edge of absorption, by 0.7 eV on average, and was usually too wide.", "The remaining notes are on the crystal's structure and ground state.", "In our tests on oxides, the gap in r²SCAN with a U missed measured ones by 0.5 eV on average, and was about as often too wide as too narrow.", "r²SCAN+U can choose the wrong magnetic order, or give one to a crystal that really has none."], "caution": "Some of these results are doubtful; see the notes after them.", "values": {"refractive_index_at_long_wavelengths": 2.29, "electronic_permittivity": 5.23, "refractive_index_at_589_nm": 2.71, "refractive_index_at_589_nm_by_polarisation": {"across c": 2.88, "along c": 2.35}, "birefringence_at_long_wavelengths": 0.228, "birefringence_at_589_nm": 0.582, "abbe_number": null, "onset_of_direct_absorption_at_1_per_μm_eV": 1.75, "onset_above_band_gap_eV": 0.06, "onset_of_direct_absorption_at_10_per_μm_eV": 2.12, "direct_absorption_at_589_nm_per_μm": 8.8, "efficiency_of_an_ideal_solar_cell_0.5_μm_thick_by_direct_absorption_percent": 26.6}, "structure": {"cell": {"a": 5.245, "c": 6.551}, "sites": [["Cs", "1a", 0, 0, 0], ["Fe", "1d", "1/3", "2/3", 0.5], ["Os", "1f", "2/3", "1/3", 0.5], ["O", "6l", 0.4164, 0.0221, 0.6654]], "relaxed_in": "r²SCAN+U (U = 2.5 eV on Fe)", "starting_structure": "a calculated one from the Alexandria database"}, "ground_state": {"method": "r²SCAN+U", "program": "dft", "energy_above_hull_meV_per_atom": 124, "magnetic_order": "antiferromagnetic"}, "notes_on_the_results": {"notes": ["Every transition is moved up by 0.92 eV, which makes the least direct gap 1.75 eV, as in HSE06. The band gap in HSE06 is 1.69 eV, and without phonons nothing is absorbed between the two.", "The transition across r²SCAN+U's least direct gap is weak: its Kane energy 2|p|²/m is 0.06 eV, as a mean over polarisations (0.09 across c and 0.00 along c). The first transition at that point whose mean Kane energy is 1 eV or more lies 2.28 eV higher.", "Some polarisation reaches 1 per μm at 1.75 eV, and at 2.17 eV all of them do, a spread of 0.42 eV. By axis, it is first reached at 1.75 eV across c and 2.17 eV along c.", "Up to 9 eV, the mean ε₂, smoothed by 0.1 eV, has 5 peaks, of which the lowest in energy and the most prominent are 2.5 at 2.2 eV, 8.2 at 4.0 eV, 4.9 at 5.7 eV and 3.1 at 8.6 eV.", "Light of 589 nm lies above the direct gap, so the index there is the real part of a complex one, which we haven't tested and which can change fast with the wavelength. The mean index doesn't rise from 656 nm to 486, where it is 2.64 and 2.49, so it has no Abbe number.", "Sunlight (AM1.5G) offers 22.9 mA/cm² above the band gap of 1.69 eV, of which a film 500 nm thick on a mirror, with no reflection at its front, absorbs 20.8 by direct transitions. With only the radiative loss of a perfect absorber with that gap, a film's efficiency would be 26.6%. That is as uncertain as the absorption near the edge.", "The shift exceeds the gap that it corrects, so the strength of the absorption near the edge is uncertain. Where that absorption is strong, the index is uncertain too, even at long wavelengths. In a magnet one shift for all transitions is crude, and those within an ion's own shell, which colour many such crystals, are missing. If p, d or f levels of Os form a band edge, spin–orbit coupling mixes them, which can brighten a weak or forbidden transition, though not one that parity forbids, and can shrink the spread between polarisations.", "The order of its spins splits polarisations that the given structure makes alike, so the spread of the onsets is unsure, and the birefringence may owe something to that order."]}, "run_times": {"this_property": ["HSE06 single point with band energies (18 atoms, 24 k-points, bands at 5 k-points, spin-polarised): 1.8 min on 16 vCPUs (Intel Xeon).", "r²SCAN+U single point with independent-particle optics (18 atoms, 162 k-points, 160 bands, k·p interpolation between the k-points, spin-polarised): 2.4 min on 16 vCPUs (Intel Xeon).", "r²SCAN+U single point with independent-particle optics (18 atoms, 162 k-points, 1 k-point for the optics, 45 empty bands, spin-polarised): 55 s on 16 vCPUs (Intel Xeon).", "Together these used 82 vCPU-minutes."]}}